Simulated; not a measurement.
{"fragment": "cyclo[C(CH2)CHCHCHCH]", "formula": "C6H6", "face": "ZrSi₂(021)", "about": "Part of a network of reactions for the thermal atomic layer deposition of ZrSi2 on itself. The slab was cut from the crystal at rev-vdW-DF2's lattice (a = 3.698, b = 14.789, c = 3.674 Å), and is 8.9 Å thick, with its lowest 56% of atoms held and Si outermost. In rev-vdW-DF2 it had the lowest surface energy, by only 2.8%, of 36 endings of 9 low-index faces that aren't polar, each in its smallest cell, at chemical potentials midway between those of the film's equilibria with its two neighbouring solids. In rev-vdW-DF2's tests of this slab with Cl, CO and an adatom, a finer k-mesh than the energies' moved an energy of adsorption by up to 0.02 eV (1.3%), a wider cell (where the site was the same) by 0.03 eV (2.3%), and more held layers by 0.10 eV (7.1%), where the percentages are of those energies' mean size. By rev-vdW-DF2's static energies this ending would take up more Si even at the film's Si-poor limit, so a lone fragment here binds to a face that would probably be partly covered.", "method": "Plane-wave PAW DFT. rev-vdW-DF2 made the structures and vibrations, from starts that learned potentials proposed, and r²SCAN+rVV10, optB88-vdW and RPBE are single points on those structures. optB88-vdW is close kin to rev-vdW-DF2, so their agreement shows little, and RPBE has no dispersion, so it binds large fragments too weakly. A star marks what is adsorbed. Each fragment is alone in its cell on a clean face, where a film that grows is crowded and rough. Energies are electronic, with no zero-point energy unless they say so. The slab is Zr18Si36, with its lowest 30 atoms held, in a cell of 0.92 nm² by 25 Å, with a dipole correction. Its k-mesh is 2×2 shifted for structures and 3×3 for energies, which are extrapolated from a Gaussian smearing of 0.2 eV. Each energy had a search for lower electronic states. rev-vdW-DF2's also tested for a magnet, and the other methods have spin only where it found one. Free molecules and solids were relaxed in rev-vdW-DF2 too, in cells and meshes of their own, and each method has one cutoff for them and the slab. Atoms count as bonded within 1.22 times the sum of their covalent radii plus 0.1 Å, and hollows of different stacking aren't told apart. Wavenumbers are with the slab held still, so by the reduced mass the stretch of a bond to one of its atoms is too low, by up to about half where that atom is much the lighter.", "search": "The learned potential PET-MAD relaxed 112 starts, which were made by docking it at random sites. It then tried 96 changes to the lowest. Another learned potential relaxed 144 more starts. DFT relaxed 5 of the proposed structures.", "known_errors": ["Against 9 binding energies of H, O and small molecules on Ru, Rh and Ir, derived from measurements, the mean absolute error was 0.33 eV (29% of the mean size) in rev-vdW-DF2, 0.49 (43%) in r²SCAN+rVV10, 0.33 (29%) in optB88-vdW and 0.29 (25%) in RPBE. In rev-vdW-DF2, all of them were too strong. RPBE's error is mostly that of NH₃ and two alkanes, which it binds too weakly or not at all. In rev-vdW-DF2, 7 differences between them of over 0.2 eV (0.61 on average) were 25% off, and 100% had the right sign. So rev-vdW-DF2 missed our pass mark (0.2 eV and 25%, with differences under 50% off and 85% right in sign). Trends between faces are barely tested. No measured case had a halogen, a precursor or a large ligand, or was on Mo or a compound.", "A random 75 early fragments were searched again, about three times as hard and from another seed. In rev-vdW-DF2 that found a state over 0.1 eV lower (3% of a mean formation energy) in 6 of them, by at most 0.8 eV. The larger ones among them had had about 50 to 65 starts on PET-MAD, where later ones have 112."], "first_starts_that_became_something_else_on_PET-MAD": {"cyclo[C(CH2)CHCCHCH]* + H*": 4}, "adsorption_energy_eV": {"reaction": "cyclo[C(CH2)CHCHCHCH](g) → cyclo[C(CH2)CHCHCHCH]*", "rev-vdW-DF2": -2.32, "r²SCAN+rVV10": -2.6, "optB88-vdW": -2.25, "RPBE": -1.07, "range": "1.53 eV, 74% of their mean size (0.35 eV without RPBE)", "signs": "agree"}, "formation_energy_eV": {"reaction": "6 CH4(g) → cyclo[C(CH2)CHCHCHCH]* + 9 H2(g)", "rev-vdW-DF2": 5.52, "r²SCAN+rVV10": 6.24, "optB88-vdW": 5.52, "RPBE": 7.37, "range": "1.85 eV, 30% of their mean size (0.72 eV without RPBE)", "signs": "agree"}, "desorption": {"about": "Whole, by detailed balance with an ideal gas, assuming that every collision sticks with no barrier, on 15 sites a nm². It may react sooner. The adsorbate's atoms vibrate harmonically on a rigid slab, with imaginary modes and those under 50 cm⁻¹ raised to that, which understates the entropy of what is loosely bound.", "°C": [200, 300, 400], "rev-vdW-DF2_zero_point_change_on_adsorbing_eV": 0.0, "free_energy_of_adsorption_at_10_Pa_eV": {"rev-vdW-DF2": [-0.97, -0.69, -0.42], "r²SCAN+rVV10": [-1.25, -0.97, -0.69], "optB88-vdW": [-0.91, -0.63, -0.35], "RPBE": [0.28, 0.56, 0.84]}, "log10_rate_constant_per_s": {"rev-vdW-DF2": [-6.4, -2.2, 0.8], "r²SCAN+rVV10": [-9.4, -4.6, -1.3], "optB88-vdW": [-5.7, -1.6, 1.3], "RPBE": [6.9, 8.8, 10.1], "range": [16.3, 13.4, 11.4], "range_without_RPBE": [3.7, 3.0, 2.6]}}, "in_rev-vdW-DF2": {"bonded": "C to 1 Si (×2)", "bonds_to_the_slab_Å": {"C1–Si(s)": [1.97], "C11–Si(s)": [2.0]}, "own_bonds_Å": {"C1–C4": 1.5, "C4–C5": 1.39, "C5–C7": 1.43, "C7–C9": 1.38, "C4–C11": 1.49, "C9–C11": 1.48}, "bader_charge_e": -1.25, "bader_charges_e": {"C1": -0.6, "C4": -0.06, "C5": -0.05, "C7": -0.03, "C9": -0.09, "C11": -0.56}, "work_function_eV": {"clean": 4.95, "with_it": 4.27}, "largest_move_of_a_slab_atom_Å": 0.23, "wavenumbers_cm-1": "53 87 120 161 209 324 350 501 563 602 652 685 715 803 821 864 887 941 993 1021 1049 1081 1114 1152 1205 1259 1353 1370 1415 1503 2715 2761 2979 3105 3115 3132", "poses_and_their_eV_above_it_on_the_structures_mesh": [["C to 1 Si (×2)", 0.0], ["C to 1 Si (×2)", 0.08], ["C to 1 Si (×2); C to 1 Zr (×2)", 0.1], ["C to 1 Si (×2); C to 1 Zr; C to 2 Zr; H to 1 Zr", 0.5]], "structure_Å": "C1 0.00 0.00 1.12; H2 -0.92 0.64 1.12; H3 -0.19 -0.78 1.86; C4 1.18 0.83 1.50; C5 2.22 0.44 2.33; H6 2.34 -0.57 2.74; C7 3.09 1.54 2.59; H8 3.99 1.50 3.20; C9 2.63 2.65 1.92; H10 3.05 3.66 1.92; C11 1.44 2.26 1.13; H12 0.55 2.94 1.18; Si(s) 0.43 -0.91 -0.57; Si(s) 2.43 2.08 -0.60"}, "run_times": ["a search for a fragment's poses with the learned potential PET-MAD (66 atoms): 566 s on 16 vCPUs (Intel Xeon).", "relaxations with a learned potential, and not DFT (66 atoms): 24 s on one shared H100.", "rev-vdW-DF2 relaxation of a slab, 6 runs (54 to 66 atoms): 18 to 255 s each on 16 vCPUs (AMD EPYC, Intel Xeon).", "rev-vdW-DF2 single point on a slab, with a search for lower electronic states, 3 runs (54 to 66 atoms): 11 to 225 s each on 16 vCPUs (AMD EPYC, Intel Xeon).", "r²SCAN+rVV10 single point on a slab, with a search for lower electronic states, 2 runs (54 to 66 atoms): 105 to 246 s each on 16 vCPUs (Intel Xeon).", "optB88-vdW single point on a slab, with a search for lower electronic states, 2 runs (54 to 66 atoms): 50 to 62 s each on 16 vCPUs (Intel Xeon).", "RPBE single point on a slab, with a search for lower electronic states, 2 runs (54 to 66 atoms): 16 to 41 s each on 16 vCPUs (AMD EPYC, Intel Xeon).", "rev-vdW-DF2 force constants of an adsorbate by finite differences in the DFT code, 2 runs (66 atoms): 331 to 383 s each on 16 vCPUs (AMD EPYC, Intel Xeon)."]}